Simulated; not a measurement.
{"formula": "Y3SnC", "space_group": "Pm-3m", "property": "shifts of the vibrations at Γ with pressure", "method": {"name": "harmonic modes at Γ, from force constants by perturbation theory in r²SCAN, in cells with 2% less and more volume, with the shape and atoms relaxed", "program": "The DFT code, with our own scripts for the modes and their slopes", "known_error": "In our only test on a metal, Sb, the slope was nearly twice the measured one, while in 14 insulators without moments, half of 62 measured slopes, all under 10 cm⁻¹ per GPa, were met within 0.4."}, "notes": ["A Grüneisen parameter is −d ln ν/d ln V, and a slope is that times the frequency over the bulk modulus, both at zero pressure and 0 K.", "In our tests, two codes' Grüneisen parameters differed by up to 0.15 for lines above 170 cm⁻¹, and mostly by up to 0.4 for those from 90 to 150, and none under 90 was compared. For a line near 90 cm⁻¹ that pressure softens fast, they were −5.9 and −4.4.", "In our tests on 20 non-magnetic metals in r²SCAN, 1.5 times the k-points along each axis changed the highest line's Grüneisen parameter by 3% or less in 18, and by 10 and 14% in the other two.", "The k-points can move a metal's low modes far: in our tests a denser mesh raised one by half in one metal, and made a large imaginary one real in another.", "The values leave out spin–orbit coupling."], "caution": "Some of these results are doubtful; see the notes after them.", "values": {"highest_mode_slope_cm-1_per_GPa": 7.8, "highest_mode_gruneisen_parameter": 1.63, "least_gruneisen_parameter_of_modes_from_50_cm-1": 0.9, "modes": [{"frequency_cm-1": 104, "symmetry": "T1u", "allowed_in": "infrared", "gruneisen_parameter": 2.4, "slope_cm-1_per_GPa": 2.8, "kinetic_energy_and_motion": "Sn 70%, Y 30%"}, {"frequency_cm-1": 140, "symmetry": "T2u", "allowed_in": "neither Raman nor infrared", "gruneisen_parameter": 0.9, "slope_cm-1_per_GPa": 1.5, "kinetic_energy_and_motion": "Y 100%"}, {"frequency_cm-1": 200, "symmetry": "T1u", "allowed_in": "infrared", "gruneisen_parameter": 1.02, "slope_cm-1_per_GPa": 2.4, "kinetic_energy_and_motion": "Y 98%"}, {"frequency_cm-1": 413, "symmetry": "T1u", "allowed_in": "infrared", "gruneisen_parameter": 1.63, "slope_cm-1_per_GPa": 7.8, "kinetic_energy_and_motion": "C 94%; stretches Y–C"}], "bulk_modulus_GPa": 87}, "structure": {"cell": {"a": 4.887}, "sites": [["Y", "3c", 0, 0.5, 0.5], ["Sn", "1a", 0, 0, 0], ["C", "1b", 0.5, 0.5, 0.5]], "relaxed_in": "r²SCAN", "starting_structure": "a calculated one from the Materials Project"}, "ground_state": {"method": "r²SCAN", "program": "dft", "energy_above_hull_meV_per_atom": 0, "magnetic_order": "none"}, "notes_on_the_results": {"notes": ["If it's really a metal, free electrons largely hide the infrared lines.", "A separate calculation of its harmonic spectrum, by frozen waves, found no imaginary mode at its own wavevectors."]}, "run_times": {"this_property": ["r²SCAN relaxation in a fixed cell, 3 runs (5 atoms, 686 k-points, 1 step): 6 to 7 s each on 4 vCPUs (AMD EPYC), summing to 20 s.", "r²SCAN DFPT Γ-point phonons with their ground state, 3 runs (5 atoms, 686 k-points): 60 to 67 s each on 16 vCPUs (AMD EPYC), summing to 3.1 min.", "Together these used 52 vCPU-minutes."]}}